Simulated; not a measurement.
{"formula": "KTl2GaI4", "space_group": "P2/m", "property": "electric field gradients and quadrupole couplings", "method": {"name": "r²SCAN+rVV10", "program": "dft", "known_error": "In our tests on 74 crystals, 83 quadrupole couplings of various elements lay typically 10% from the measured ones, and within 25% four times in five, though small ones can be far off."}, "notes": ["The gradients are for atoms at rest. Vzz is the tensor's principal value of largest size. A coupling is the size of eQVzz/h, for the isotope's tabulated quadrupole moment Q (Stone, IAEA, INDC(NDS)-0833, 2021). A site's number counts its element's sites in the structure's order.", "Spin–orbit coupling is left out, which can move the gradients at and beside Tl and I. In our tests it moved some heavy elements' by next to nothing, and Bi's in Bi₂Se₃ by over half.", "We haven't compared a gradient at Tl1 and Tl2 with measurement, so the known error doesn't cover it.", "The remaining notes are on the crystal's structure and ground state.", "Without spin–orbit coupling, the gap in r²SCAN+rVV10 of a halide of Tl or Pb is typically about 10% too narrow.", "With spin–orbit coupling a gap in r²SCAN+rVV10 is usually too narrow, so it needn't be nearer the real one than the gap without."], "caution": "Some of these results are doubtful; see the notes after them.", "structure": {"cell": {"a": 8.396, "b": 4.831, "c": 8.44, "beta": 109.22}, "sites": [["K", "1a", 0, 0, 0], ["Tl", "1f", 0, 0.5, 0.5], ["Tl", "1g", 0.5, 0, 0.5], ["Ga", "1e", 0.5, 0.5, 0], ["I", "2m", 0.262, 0, 0.7638], ["I", "2n", 0.2551, 0.5, 0.2415]], "relaxed_in": "r²SCAN+rVV10", "starting_structure": "a calculated one from the Alexandria database"}, "values": {"sites": {"K": {"Vzz_1e21_V_per_m2": -0.25, "asymmetry": 0.79, "isotope": "39K", "quadrupole_coupling_size_MHz": 0.36, "highest_NQR_line_MHz": 0.198}, "Tl1": {"Vzz_1e21_V_per_m2": 1.01, "asymmetry": 0.92}, "Tl2": {"Vzz_1e21_V_per_m2": -1.41, "asymmetry": 0.83}, "Ga": {"Vzz_1e21_V_per_m2": 0.188, "asymmetry": 0.04, "isotope": "69Ga", "quadrupole_coupling_size_MHz": 0.779, "highest_NQR_line_MHz": 0.389}, "I1": {"Vzz_1e21_V_per_m2": -7.71, "asymmetry": 0.02, "Vzz_axis": "along its bonds to K and Tl", "isotope": "127I", "quadrupole_coupling_size_MHz": 128, "highest_NQR_line_MHz": 38.5}, "I2": {"Vzz_1e21_V_per_m2": 7.75, "asymmetry": 0.16, "Vzz_axis": "along its bonds to Ga and Tl", "isotope": "127I", "quadrupole_coupling_size_MHz": 129, "highest_NQR_line_MHz": 38.5}}}, "ground_state": {"method": "r²SCAN+rVV10", "program": "dft", "energy_above_hull_meV_per_atom": 66, "magnetic_order": "none"}, "notes_on_the_results": {"notes": ["By Löwdin's projections, I1's p orbital along the axis of Vzz holds 1.82 electrons, and the two across it 1.74 each on average; I2's p orbital along the axis of Vzz holds 1.74 electrons, and the two across it 1.82 each on average. These counts move charge from anions to cations, so they compare only between sites with like neighbours, and to about 0.03 electron. In our tests an imbalance of under 0.2 electron followed the gradient poorly.", "Where the asymmetry is near 1, Vzz's sign and axis say little."]}, "run_times": {"this_property": ["r²SCAN+rVV10 single point with electric field gradients (8 atoms, 120 k-points): 35 s on 4 vCPUs (Intel Xeon).", "r²SCAN+rVV10 single point (8 atoms, 120 k-points): 50 s on 4 vCPUs (Intel Xeon).", "Together these used 5.7 vCPU-minutes."]}}